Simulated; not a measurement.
{"formula": "AgSc2Se4", "space_group": "Fd-3m", "property": "band gap", "method": {"name": "HSE06, without phonons or spin–orbit coupling", "program": "dft", "known_error": "In our tests HSE06 closed several narrow gaps, of up to 0.3 eV, and an optical one of 0.75 eV. A zero can also be false where the real crystal has a lower symmetry."}, "notes": ["The calculation keeps the crystal's symmetry, so it could miss a gap that needs orbitals or charges to order, or atoms to pair."], "structure": {"origin_choice": 2, "cell": {"a": 11.125}, "sites": [["Ag", "8a", 0.125, 0.125, 0.125], ["Sc", "16d", 0.5, 0.5, 0.5], ["Se", "32e", 0.2586, 0.2586, 0.2586]], "relaxed_in": "r²SCAN+rVV10", "starting_structure": "a calculated one from the Alexandria database"}, "values": {"band_gap_eV": 0.0}, "ground_state": {"method": "r²SCAN+rVV10", "program": "dft", "energy_above_hull_meV_per_atom": 71, "band_gap_eV": 0.0, "magnetic_order": "none"}, "run_times": {"this_property": ["HSE06 single point with band energies (14 atoms, 4×4×4 k-mesh, bands at 1 k-point): 38 s on 16 vCPUs (Intel Xeon).", "HSE06 single point (14 atoms, 4×4×4 k-mesh): 48 s on 16 vCPUs (Intel Xeon).", "Together these used 23 vCPU-minutes."]}}